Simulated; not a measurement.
{"formula": "Ag2SbTeSe2", "space_group": "Cmc2_1", "property": "band gap", "method": {"name": "HSE06, without phonons or spin–orbit coupling, but for the values that name the coupling", "program": "dft", "known_error": "In our tests HSE06 closed several narrow gaps, of up to 0.3 eV, and an optical one of 0.75 eV. A zero can also be false where the real crystal has a lower symmetry."}, "notes": ["The calculation keeps the crystal's symmetry, so it could miss a gap that needs orbitals or charges to order, or atoms to pair."], "structure": {"cell": {"a": 12.616, "b": 8.203, "c": 6.902}, "sites": [["Ag", "8b", 0.1807, 0.1491, 0], ["Sb", "4a", 0, 0.3139, 0.4548], ["Te", "4a", 0, 0.2999, 0.8601], ["Se", "8b", 0.17, 0.1523, 0.3784]], "relaxed_in": "r²SCAN+rVV10", "starting_structure": "a calculated one from the Alexandria database"}, "values": {"band_gap_eV": 0.0, "band_gap_with_spin_orbit_eV": 0.0}, "ground_state": {"method": "r²SCAN+rVV10", "program": "dft", "energy_above_hull_meV_per_atom": 145, "band_gap_eV": 0.0, "band_gap_with_spin_orbit_eV": 0.0, "magnetic_order": "none"}, "notes_on_the_results": {"notes": ["When HSE06 is made self-consistent with spin–orbit coupling, there is still no gap."]}, "run_times": {"this_property": ["HSE06 single point with band energies (12 atoms, 60 k-points, bands at 10 k-points): 73 s on 16 vCPUs (AMD EPYC).", "HSE06 single point (12 atoms, 60 k-points): 48 s on 16 vCPUs (AMD EPYC).", "r²SCAN+SOC single point with band energies (12 atoms, 72 k-points, with a search for the band edges over many further k-points): 39 s on 16 vCPUs (AMD EPYC).", "HSE06+SOC single point with band energies (12 atoms, 60 k-points, bands at 2 k-points): 11 min on 16 vCPUs (AMD EPYC).", "r²SCAN single point (12 atoms, 36 k-points): 17 s on 4 vCPUs (AMD EPYC).", "r²SCAN single point (12 atoms, 240 k-points): 17 s on 16 vCPUs (AMD EPYC).", "r²SCAN single point with band energies (12 atoms, 144 k-points, bands at 108 k-points): 24 s on 16 vCPUs (AMD EPYC).", "Together these used 3.8 vCPU-hours."]}}